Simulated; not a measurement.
{"formula": "BaV8O21", "space_group": "P-1", "property": "point defect", "of": {"defect": "interstitial Ba"}, "method": {"name": "HSE06 supercell at one k-point, with the atoms held where r²SCAN left them after a search in PBEsol, and corrected for its size", "program": "VASP 6.6.1, with our DFT code for the band gap and the permittivities, and pydefect 0.10.1 for the correction"}, "notes": ["Charges from +2 to 0 were calculated, in a supercell of 120 atoms whose images lie 9.2 Å apart. There, at one mean-value k-point, away from Γ, VASP relaxed seven defect structures with PBEsol, and then, with r²SCAN, the best at each charge that the defect held. A relaxation stops, often at its first step in the second functional, once it is predicted to gain under 4 meV more in the first or 8 meV in the second, and that gain is counted. One that runs out of steps may have up to 50 meV left. The size correction (after Kumagai and Oba) uses a static permittivity of 13 to 31 by axis.", "But for a few atoms, the crystal's cell is nearly 2 copies of a smaller one. The smaller cell's bands and phonon branches are folded into this one's zone, so a gap may be direct, or a state or mode lie at Γ, only by that folding.", "Only its likeliest places were calculated, so a lower one may have been missed. Only the nearest neighbours are listed, so longer bonds may be left out.", "In such a compound of V, HSE06's gap may be too wide as well as too narrow, and the levels' depths err with it.", "The remaining notes are on the crystal's structure and ground state.", "The gap in r²SCAN is typically 20 to 30% too narrow, by our tests."], "caution": "Some of these results are doubtful; see the notes after them.", "values": {"host_band_gap_eV": 2.41, "stable_charges": [2, 1, 0], "further_charges_may_be_stable": true, "transition_levels": [{"charges": "+2/+1", "above_valence_band_eV": null, "below_conduction_band_eV": null}, {"charges": "+1/0", "above_valence_band_eV": null, "below_conduction_band_eV": null}]}, "structure": {"cell": {"a": 7.108, "b": 7.745, "c": 14.863, "alpha": 89.04, "beta": 89.86, "gamma": 76.87}, "sites": [["Ba", "2i", 0.2364, 0.053, 0.689], ["V", "2i", 0.0445, 0.8197, 0.9249], ["V", "2i", 0.083, 0.6637, 0.5214], ["V", "2i", 0.0712, 0.6195, 0.7293], ["V", "2i", 0.1568, 0.3772, 0.9275], ["V", "2i", 0.3426, 0.625, 0.0725], ["V", "2i", 0.4306, 0.3813, 0.269], ["V", "2i", 0.4117, 0.3397, 0.4762], ["V", "2i", 0.4553, 0.1803, 0.0753], ["O", "1a", 0, 0, 0], ["O", "1d", 0.5, 0, 0], ["O", "2i", 0.0249, 0.9098, 0.8264], ["O", "2i", 0.0319, 0.8154, 0.4455], ["O", "2i", 0.0639, 0.7698, 0.6242], ["O", "2i", 0.0959, 0.6111, 0.0335], ["O", "2i", 0.1071, 0.5716, 0.8587], ["O", "2i", 0.1423, 0.4236, 0.4667], ["O", "2i", 0.1325, 0.4251, 0.6878], ["O", "2i", 0.1727, 0.3335, 0.2611], ["O", "2i", 0.1913, 0.2344, 0.0492], ["O", "2i", 0.1931, 0.2236, 0.8555], ["O", "2i", 0.303, 0.7777, 0.1427], ["O", "2i", 0.3086, 0.765, 0.9514], ["O", "2i", 0.321, 0.6861, 0.7428], ["O", "2i", 0.3526, 0.5862, 0.523], ["O", "2i", 0.3907, 0.5706, 0.3123], ["O", "2i", 0.3927, 0.4274, 0.1408], ["O", "2i", 0.4026, 0.3872, 0.9652], ["O", "2i", 0.4324, 0.191, 0.5536], ["O", "2i", 0.4489, 0.2289, 0.3752], ["O", "2i", 0.4837, 0.0892, 0.1734]], "relaxed_in": "r²SCAN", "starting_structure": "a calculated one from the Materials Project"}, "ground_state": {"method": "r²SCAN", "program": "our DFT code", "energy_above_hull_meV_per_atom": 9, "magnetic_order": "none"}, "notes_on_the_results": {"notes": ["VASP then ran HSE06 on two of the defect's structures and on the perfect cell, with the atoms held. Those are the states that were stable in r²SCAN or might become so, and the hybrid hasn't tested any other charge. The valence-band top is the perfect cell's highest level, moved by r²SCAN's step from its k-point to the true top, and the gap of 2.4 eV is HSE06's by our DFT code.", "A carrier is widely spread in the hybrid. In so small a cell its exchange with itself and the size correction then make its level too deep, so that isn't settled.", "As the Fermi level rises through the gap, the defect's charge goes from +2 to +1, then 0. (+2/+1) isn't settled, and came out 2.03 eV above the valence-band top and 0.38 eV below the conduction-band bottom. (+1/0) isn't settled: at a charge of 0, a further electron may well be held like the one before it, but this method can't show by how much. It isn't known whether the defect can turn negative.", "Counting from the valence-band top, the study from r²SCAN's energies, in the same gap, has (+2/+1) shallow, about 0.19 eV from the conduction-band bottom by a hydrogen-like model; (+1/0) shallow, about 0.046 eV from the conduction-band bottom by a hydrogen-like model.", "At a charge of +2, it has 9 O at 2.78 to 2.87 Å. At a charge of +1, with one unpaired electron and 65% of the atoms' spin on eight V, it has 9 O at 2.73 to 2.90 Å.", "At a charge of +1 a carrier has a wide orbital, which in so small a cell gains up to 0.08 eV too much by exchange with itself, so it may be bound that much less."], "on_the_method": {"known_error": "This sort of defect wasn't checked systematically, but donors' levels deeper than 0.1 eV were 0.3 eV from measured ones on average, and anion vacancies' 0.5 eV."}}, "run_times": {"this_property": ["Our DFT code, r²SCAN single point (60 atoms, 18 k-points): 47 s on 4 vCPUs (Intel Xeon 6975P-C).", "Our DFT code, HSE06 single point (60 atoms, 12 k-points): 5.7 min on 32 vCPUs (Intel Xeon).", "Our DFT code, r²SCAN single point with band energies (60 atoms, 24 k-points, bands at 4 k-points): 18 s on 16 vCPUs (AMD EPYC).", "Our DFT code, r²SCAN DFPT Γ-point phonons, permittivity and Born charges with their ground state (60 atoms, 32 k-points, further k-points of its own for the field's response): 32 min on 16 vCPUs (AMD EPYC).", "pydefect, finite-size charge corrections, 9 runs: 2 to 4 s each on 4 vCPUs, summing to 25 s.", "Its runs, timed or not, include those on the perfect crystal, and the semilocal search for the defect's structures."]}}